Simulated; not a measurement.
{"formula": "Co3Ni4Ir", "space_group": "C2/m", "property": "plasma frequency and Fermi velocity", "method": {"name": "r²SCAN", "program": "The DFT code and BoltzTraP2 26.3.1", "known_error": "In our tests on 28 metals, its plasma frequencies missed the measured ones by 13% in the median and were mostly too high, most of all in the magnets Fe and FeSn, at 1.7 and 2.6 times the measured."}, "notes": ["BoltzTraP2 interpolated the bands from 5096 irreducible k-points. The sums over the Fermi surface are at 300 K, without spin–orbit coupling. The plasma frequency is Drude's, unscreened. All electrons are taken to have one mean free path λ, which isn't calculated. Correlations that make electrons heavier are left out.", "These are the figures of the magnetic order that is given, and can change much with that order.", "The remaining notes are on the crystal's structure and ground state.", "r²SCAN puts the magnetic metals Cr, Fe and Co too low in energy beside many of their compounds, so one that has been made can seem unstable, most of all where that element is among its competing phases.", "r²SCAN can give a metal moments that are too large, or that the real one lacks, and can choose the wrong order."], "values": {"plasma_frequency_eV": 5.52, "rms_fermi_velocity_1e5_m_per_s": 3.69, "resistivity_times_mean_free_path_1e-16_ohm_m2": 7.14, "lowest_plasma_frequency_eV": 4.36, "highest_plasma_frequency_eV": 6.59, "resistivity_times_mean_free_path_along_best_axis_1e-16_ohm_m2": 5.06, "resistivity_times_mean_free_path_along_worst_axis_1e-16_ohm_m2": 12.2, "spin_polarisation_of_current_percent": 26}, "structure": {"cell": {"a": 16.95, "b": 2.531, "c": 4.319, "beta": 104.58}, "sites": [["Co", "2a", 0, 0, 0], ["Co", "4i", 0.25, 0, 0.249], ["Ni", "4i", 0.1283, 0, 0.4626], ["Ni", "4i", 0.3723, 0, 0.0317], ["Ir", "2d", 0, 0.5, 0.5]], "relaxed_in": "r²SCAN", "starting_structure": "a calculated one from the Alexandria database"}, "ground_state": {"method": "r²SCAN", "program": "dft", "energy_above_hull_meV_per_atom": 57, "magnetic_order": "ferromagnetic"}, "notes_on_the_results": {"notes": ["The plasma frequency is 6.59 eV along b, 5.38 at 4° from c and 4.36 at 4° from the normal to the bc plane, with a root mean square of 5.52.", "The resistivity times λ is 5.06 × 10⁻¹⁶ Ω m² along b, 7.13 at 3° from c and 12.2 at 3° from the normal to the bc plane, with a harmonic mean of 7.14.", "The mean plasma frequency is 4.38 eV for the majority spin and 3.36 eV for the minority spin, which add in squares. In these sums the two spins have 0.18 and 0.78 states per eV and atom, with root-mean-square velocities of 6.67 and 2.50 × 10⁵ m/s. With one relaxation time, the current's spin polarisation is 26%, in favour of the majority spin."]}, "run_times": {"this_property": ["r²SCAN single point with band energies, 23 runs (8 atoms, 960 k-points, spin-polarised): from 21 s (bands at 425 k-points) to 37 s (bands at 320 k-points) on 16 vCPUs, summing to 11 min.", "BoltzTraP2, band interpolation and Boltzmann transport, 3 runs (8 atoms): from 36 s (23 bands, 676 irreducible k-points) to 59 s (22 bands, 1,926 irreducible k-points) on 4 vCPUs (AMD EPYC), summing to 2.3 min.", "BoltzTraP2, band interpolation and Boltzmann transport (8 atoms, 23 bands, 5,096 irreducible k-points): 3.0 min on 32 vCPUs (AMD EPYC).", "Together these used 4.7 vCPU-hours."]}}